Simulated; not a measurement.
{"formula": "Sn2VI6", "space_group": "C2/m", "property": "effective masses", "method": {"name": "r²SCAN+U+rVV10 without spin–orbit coupling or phonons, as the bare bands' conductivity masses, averaged over each edge's carriers at 300 K", "program": "The DFT code and BoltzTraP2 26.3.1", "known_error": "We have no test on magnets, whose masses depend strongly on the functional and the U."}, "notes": ["A carrier's mass is the harmonic mean over directions.", "The distance to the next band is the least at one k-point, among the states within 0.1 eV of the edge.", "A density-of-states mass is that of one band with both spins which would hold as many carriers.", "Spin–orbit coupling on its heavy atoms can change the masses markedly.", "The moments are held in their order, which a real crystal may have lost at 300 K. Another order, even of nearly the same energy, can halve or double a heavy mass.", "These masses can depend strongly on the U, and with the same U two codes differed by a quarter in one of our tests. Real carriers in such a crystal may hop as small polarons, which are left out.", "Coordinates of k are in the reciprocal axes of the conventional cell.", "The remaining notes are on the crystal's structure and ground state.", "In our tests on five chlorides and bromides, the gap in r²SCAN with a U was up to 1.5 eV too narrow.", "With spin–orbit coupling a gap in r²SCAN+U+rVV10 is usually too narrow, so it needn't be nearer the real one than the gap without.", "r²SCAN+U+rVV10 can choose the wrong magnetic order, or give one to a crystal that really has none."], "caution": "The crystal's structure or ground state is in some doubt; see the notes after the results.", "structure": {"cell": {"a": 16.088, "b": 4.306, "c": 10.285, "beta": 103.96}, "sites": [["Sn", "4i", 0.3349, 0, 0.6676], ["V", "2a", 0, 0, 0], ["I", "4i", 0.017, 0, 0.2859], ["I", "4i", 0.3106, 0, 0.3463], ["I", "4i", 0.3748, 0, 0.9799]], "relaxed_in": "r²SCAN+U+rVV10 (U = 1 eV on V)", "starting_structure": "a calculated one from the Alexandria database"}, "values": {"electron_mass_mₑ": 1.2, "electron_masses_by_direction_mₑ": {"along b": 0.67, "at 14° from [101]": 1.2, "at 11° from [10−1]": 4.3}, "electron_mass_within_layers_mₑ": 0.88, "electron_density_of_states_mass_mₑ": 1.1, "effective_density_of_conduction_states_at_300_K_per_cm3": 2.7e+19, "conduction_bottom_at": "zone-boundary point k = (1, 0, −0.5)", "distance_to_the_next_conduction_band_of_its_spin_eV": 0.08, "distance_to_the_conduction_bottom_of_the_other_spin_eV": 0.02, "hole_mass_mₑ": 0.94, "hole_masses_by_direction_mₑ": {"at 9° from [10−1]": 0.64, "at 17° from [101]": 1.2, "along b": 1.3}, "hole_mass_within_layers_mₑ": 1.2, "hole_density_of_states_mass_mₑ": 0.63, "effective_density_of_valence_states_at_300_K_per_cm3": 1.3e+19, "valence_top_at": "zone-boundary point k = (1, 0, −0.5)", "distance_to_the_next_valence_band_of_its_spin_eV": 0.48, "distance_to_the_valence_top_of_the_other_spin_eV": 0.23}, "ground_state": {"method": "r²SCAN+U+rVV10", "program": "dft", "energy_above_hull_meV_per_atom": 20, "magnetic_order": "ferromagnetic", "kind_of_order_is_decided_in_this_method": false}, "notes_on_the_results": {"notes": ["The remaining notes are on the crystal's structure and ground state.", "The magnetic order is undecided, since the lowest states are too close to rank with confidence.", "The gap depends on the order: in r²SCAN+U+rVV10 and on the same k-points, another state, with opposed spins and no net moment, has a gap that is 0.16 eV wider."]}, "run_times": {"this_property": ["r²SCAN+U+rVV10 single point with band energies, 6 runs (9 atoms, 120 k-points, spin-polarised): from 17 s (bands at 46 k-points) to 78 s (bands at 320 k-points) on 16 vCPUs (Intel Xeon), summing to 4.3 min.", "BoltzTraP2, band interpolation and Boltzmann transport (9 atoms, 9 bands, 683 irreducible k-points): 32 s on 4 vCPUs (AMD EPYC).", "Together these used 71 vCPU-minutes."]}}